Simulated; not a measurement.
{"formula": "RhSbSe", "space_group": "P2_13", "property": "point defect", "of": {"defect": "O on Se's site"}, "method": {"name": "r²SCAN supercell at one k-point, searched from several starting structures in PBEsol, corrected for its size, and set against HSE06's band edges", "program": "VASP 6.6.1, with our DFT code for the band edges and the permittivity, and pydefect 0.10.1 for the correction", "known_error": "This sort of defect wasn't checked systematically, but donors' levels deeper than 0.1 eV were 0.4 eV from measured ones on average, and anion vacancies' 0.6 eV; formation energies were 0.5 eV off for Schottky and Frenkel pairs, nearly all in halides, and a like calculation of neutral oxygen vacancies was 0.8 eV off."}, "notes": ["O₂ is taken as no richer than at 1000 K and 1 bar, and all else is at 0 K.", "An electron that might trap itself beside it wasn't sought. Only the nearest neighbours are listed, so longer bonds may be left out."], "caution": "The crystal's structure or ground state is in some doubt; see the notes after the results.", "values": {"host_band_gap_eV": 1.19, "stable_charges": [0], "transition_levels": [], "formation_energy_with_fermi_level_at_valence_band_top_eV": {"0": 1.24}, "formation_energy_with_fermi_level_in_mid_gap_eV": 1.24, "growth_for_these_energies": {"favours_the_defect": "most", "chemical_potentials_from_elements_at_0_K_eV": {"O": -1.73, "Se": -0.82}, "in_equilibrium_with": ["solid SbO₂ from the Materials Project", "solid Rh₃Sb₂ from our own calculations", "solid Rh₃Se₄ (structure by analogy)"]}}, "structure": {"cell": {"a": 6.224}, "sites": [["Rh", "4a", 0.2539, 0.2539, 0.2539], ["Sb", "4a", 0.6271, 0.6271, 0.6271], ["Se", "4a", 0.8713, 0.8713, 0.8713]], "relaxed_in": "r²SCAN", "starting_structure": "a calculated one from the Materials Project"}, "ground_state": {"method": "r²SCAN", "program": "our DFT code", "energy_above_hull_meV_per_atom": 0, "magnetic_order": "none"}, "notes_on_the_results": {"notes": ["Charges from +2 to −2 were calculated, in a supercell of 48 atoms whose images lie 10.8 Å apart. There, at one mean-value k-point, away from Γ, VASP relaxed 15 defect structures with PBEsol, and then, with r²SCAN, the best at each charge that the defect held. A relaxation stops, often at its first step in the second functional, once it is predicted to gain under 4 meV more in the first or 8 meV in the second, and that gain is counted. One that runs out of steps may have up to 50 meV left. The size correction (after Kumagai and Oba) uses a static permittivity of 25.", "Aligned by the mean electrostatic potential, HSE06's valence-band top lies 0.24 eV below r²SCAN's, and its conduction-band bottom 0.07 eV above r²SCAN's, whose gap is 0.89 eV with the supercell's settings. These values leave out spin–orbit coupling, which narrows the ground state's gap by 0.05 eV. Unless it is said below, a deep level stays put while those edges move, so its depth changes by that edge's shift.", "The defect is neutral at every Fermi level, with no level in the gap.", "At a charge of 0, it has 1 Sb at 2.04 Å and 3 Rh at 2.56 to 2.66 Å, where Se had 3 Rh at 2.57 Å and 1 Sb at 2.63 Å, and lies 0.3 Å off the site.", "The remaining notes are on the crystal's structure and ground state.", "Without spin–orbit coupling, a narrow gap in r²SCAN of a compound of Sb, Te, Hg or Tl can be too wide as well as too narrow."]}, "run_times": {"this_property": ["Our DFT code, HSE06 single point with band energies (12 atoms, 54 k-points, bands at 5 k-points): 1.7 min on 16 vCPUs (AMD EPYC).", "Our DFT code, HSE06 single point (12 atoms, 54 k-points): 33 s on 16 vCPUs (AMD EPYC).", "Our DFT code, r²SCAN single point with band energies (12 atoms, 5×5×5 k-mesh, bands at 4 k-points): 10 s on 4 vCPUs (AMD EPYC).", "Our DFT code, r²SCAN DFPT Γ-point phonons, permittivity and Born charges with their ground state (12 atoms, 5×5×5 k-mesh, further k-points of its own for the field's response): 73 s on 16 vCPUs (AMD EPYC).", "pydefect, finite-size charge corrections, 12 runs: 2 s each on 4 vCPUs (Intel Xeon), summing to 24 s.", "Its runs, timed or not, include those on the perfect crystal, and any on an element, but not those behind its hull of competing phases."]}}